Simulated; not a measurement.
{"formula": "Sr2Bi4Ti5O18", "space_group": "P1", "property": "effective masses", "method": {"name": "r²SCAN without spin–orbit coupling or phonons, as the bare bands' conductivity masses, averaged over each edge's carriers at 300 K", "program": "The DFT code and BoltzTraP2 26.3.1"}, "notes": ["A carrier's mass is the harmonic mean over directions.", "The distance to the next band is the least at one k-point, among the states within 0.1 eV of the edge.", "A density-of-states mass gives the effective density of states at 300 K, and can lie under the conductivity mass where a band isn't parabolic.", "Spin–orbit coupling on its heavy atoms can change the masses markedly.", "Values are capped at 50 mₑ. A heavier mass is only rough, and the interpolation's noise can make it far too light.", "Coordinates of k are in the reciprocal axes of the conventional cell."], "caution": "Some of these results are doubtful; see the notes after them.", "values": {"electron_mass_mₑ": 1.2, "electron_masses_by_direction_mₑ": {"at 3° from b": 0.76, "at 3° from a": 0.8, "normal to the ab plane": "over 50"}, "electron_density_of_states_mass_mₑ": 1.2, "effective_density_of_conduction_states_at_300_K_per_cm3": 3.3e+19, "conduction_bottom_at": "Γ", "distance_to_the_next_conduction_band_eV": 0.18, "hole_mass_mₑ": 4.6, "hole_masses_by_direction_mₑ": {"at 16° from [1−10]": 2.8, "at 15° from [110]": 3.4, "normal to the ab plane": "over 50"}, "hole_density_of_states_mass_mₑ": 3.3, "effective_density_of_valence_states_at_300_K_per_cm3": 1.5e+20, "valence_top_at": "Γ", "distance_to_the_next_valence_band_eV": 0.02}, "structure": {"cell": {"a": 5.473, "b": 5.495, "c": 24.635, "alpha": 96.37, "beta": 90.17, "gamma": 90.63}, "sites": [["Sr", "1a", 0, 0, 0], ["Sr", "1a", -0.0022, 0.1676, 0.3319], ["Sr", "1a", 0.4901, 0.67, 0.3325], ["Sr", "1a", 0.4995, 0.5877, 0.1707], ["Bi", "1a", 0.003, 0.2017, 0.5015], ["Bi", "1a", 0.0184, 0.0428, 0.1633], ["Bi", "1a", 0.0296, 0.8228, 0.7981], ["Bi", "1a", 0.4892, 0.3257, 0.7971], ["Bi", "1a", 0.4978, 0.7007, 0.5015], ["Bi", "1a", 0.5263, 0.4701, 0.9849], ["Bi", "1a", 0.53, 0.7651, 0.6938], ["Bi", "1a", 0.9822, 0.2663, 0.6946], ["Ti", "1a", -0.0025, 0.5399, 0.0857], ["Ti", "1a", 0.01, 0.4591, 0.9124], ["Ti", "1a", 0.4927, 0.9469, 0.9124], ["Ti", "1a", 0.4966, 0.1304, 0.252], ["Ti", "1a", 0.4965, 0.2076, 0.4119], ["Ti", "1a", 0.4989, 0.2897, 0.5828], ["Ti", "1a", 0.5039, 0.0561, 0.086], ["Ti", "1a", 1.0023, 0.7911, 0.583], ["Ti", "1a", 0.9972, 0.7072, 0.4124], ["Ti", "1a", 0.994, 0.6281, 0.2533], ["O", "1a", 0.029, 0.6455, 0.1737], ["O", "1a", 0.0345, 0.4363, 0.8415], ["O", "1a", 0.0505, 0.7975, 0.4928], ["O", "1a", 0.1971, 0.857, 0.0877], ["O", "1a", 0.2189, 0.4613, 0.4059], ["O", "1a", 0.2073, 0.0982, 0.5789], ["O", "1a", 0.2504, 0.2252, 0.9316], ["O", "1a", 0.2305, 0.3968, 0.2589], ["O", "1a", 0.2504, 0.8963, 0.2623], ["O", "1a", 0.2419, 0.079, 0.7469], ["O", "1a", 0.2654, 0.5768, 0.7473], ["O", "1a", 0.2468, 0.7197, 0.9335], ["O", "1a", 0.2818, 0.5969, 0.5786], ["O", "1a", 0.2632, 0.9614, 0.4049], ["O", "1a", 0.2632, 0.3444, 0.0897], ["O", "1a", 0.432, 0.0948, 0.1738], ["O", "1a", 0.4336, 0.2928, 0.4928], ["O", "1a", 0.4596, 0.9207, 0.8414], ["O", "1a", 0.5231, 0.0455, 0.0121], ["O", "1a", 0.5328, 0.1997, 0.3342], ["O", "1a", 0.5598, 0.3459, 0.6541], ["O", "1a", 0.7123, 0.5211, 0.4226], ["O", "1a", 0.7192, 0.8069, 0.0984], ["O", "1a", 0.7366, 0.2251, 0.9251], ["O", "1a", 0.7261, 0.4111, 0.2469], ["O", "1a", 0.7264, 0.0378, 0.5612], ["O", "1a", 0.742, 0.081, 0.7477], ["O", "1a", 0.75, 0.9104, 0.2481], ["O", "1a", 0.7637, 0.5788, 0.7476], ["O", "1a", 0.7393, 0.7111, 0.927], ["O", "1a", 0.7618, 0.5391, 0.5603], ["O", "1a", 0.7627, 0.3, 0.1026], ["O", "1a", 0.7713, 0.0196, 0.4209], ["O", "1a", 0.9386, 0.8423, 0.6544], ["O", "1a", 0.9482, 0.5023, 0.0118], ["O", "1a", 0.9503, 0.6891, 0.3338]], "relaxed_in": "r²SCAN", "starting_structure": "a calculated one from the Materials Project"}, "ground_state": {"method": "r²SCAN", "program": "dft", "energy_above_hull_meV_per_atom": 3, "magnetic_order": "none"}, "notes_on_the_results": {"notes": ["Electrons, whose edge lies at Γ: 0.76 mₑ at 3° from b, 0.80 at 3° from a and over 74000 normal to the ab plane, with a harmonic mean of 1.17. Their density-of-states mass, with all bands and valleys, is 1.20 mₑ. At the edge's own wavevector, the next band lies 0.25 eV higher. Among the states within 0.1 eV of the edge, that vertical distance falls to about 0.18 eV.", "Holes, whose edge lies at Γ: 2.79 mₑ at 16° from [1−10], 3.36 at 15° from [110] and over 4200 normal to the ab plane, with a harmonic mean of 4.57. Their density-of-states mass, with all bands and valleys, is 3.29 mₑ. At the edge's own wavevector, the next band lies 0.08 eV lower. Among the states within 0.1 eV of the edge, that vertical distance falls to about 0.02 eV.", "HSE06 puts the conduction bottom at zone-boundary point k = (0, 0, 0.5), so the electrons' masses may differ from these.", "HSE06 puts the valence top at zone-boundary point k = (0.5, −0.5, 0.5), so the holes' masses may differ from these.", "With spin–orbit coupling the conduction bottom is at a point near k = (0.02, 0.02, −0.5), so the electrons' masses may differ from these.", "The remaining notes are on the crystal's structure and ground state.", "The crystal's relaxation moved far from the starting structure.", "Without spin–orbit coupling, a wide gap in r²SCAN of an oxide of Bi is typically within about 10% of the measured edge of absorption."], "on_the_method": {"known_error": "We have no test on bands as narrow as its holes', whose masses depend strongly on the functional, and whose real carriers often hop as small polarons."}}, "run_times": {"this_property": ["r²SCAN single point with band energies, 6 runs (58 atoms, 18 k-points): from 26 s (bands at 1 k-point) to 11 min (bands at 320 k-points) on 16 vCPUs (Intel Xeon), summing to 34 min.", "BoltzTraP2, band interpolation and Boltzmann transport (58 atoms, 15 bands, 559 irreducible k-points): 9 s on 4 vCPUs (AMD EPYC).", "Together these used 9.1 vCPU-hours."]}}